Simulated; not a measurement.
{"formula": "Cr3RhN", "space_group": "Pm-3m", "property": "electric field gradients and quadrupole couplings", "method": {"name": "r²SCAN", "program": "dft", "known_error": "In our tests on 74 crystals, none a known magnet or with a U, 83 quadrupole couplings lay typically 10% from the measured ones, but small ones can be far off, and in four salts with nearly degenerate d orbitals Fe's Mössbauer splittings were mostly 1.6 to 3 times too large."}, "notes": ["The gradients are for atoms at rest. Vzz is the tensor's principal value of largest size. A coupling is the size of eQVzz/h, for the isotope's tabulated quadrupole moment Q (Stone, IAEA, INDC(NDS)-0833, 2021).", "The gradients are those of the magnetic state, whose order, uneven filling of the orbitals or slight distortion can give a site a gradient or an asymmetry that the structure's symmetry forbids. Where it makes a site's atoms differ, the largest is given. An NQR line leaves out the hyperfine field of that order, which would split it.", "The remaining notes are on the crystal's structure and ground state.", "A non-collinear magnetic order, of which none was calculated, may be lower.", "r²SCAN can give a metal moments that are too large, or that the real one lacks, and can choose the wrong order.", "r²SCAN puts the magnetic metals Cr, Fe and Co too low in energy beside many of their compounds, so this crystal's energy above the hull may be too high."], "caution": "Some of these results are doubtful; see the notes after them.", "structure": {"cell": {"a": 3.927}, "sites": [["Cr", "3c", 0, 0.5, 0.5], ["Rh", "1a", 0, 0, 0], ["N", "1b", 0.5, 0.5, 0.5]], "relaxed_in": "r²SCAN", "starting_structure": "a calculated one from the Materials Project"}, "values": {"sites": {"Cr": {"Vzz_1e21_V_per_m2": -5.17, "asymmetry": 0.18, "Vzz_axis": "along ⟨100⟩ (towards a neighbouring N)", "isotope": "53Cr", "quadrupole_coupling_size_MHz": 18.8, "highest_NQR_line_MHz": 9.43}, "Rh": {"Vzz_1e21_V_per_m2": 0.91, "asymmetry": 0.0}, "N": {"Vzz_1e21_V_per_m2": -0.21, "asymmetry": 0.0, "isotope": "14N", "quadrupole_coupling_size_MHz": 0.104, "highest_NQR_line_MHz": 0.078}}}, "ground_state": {"method": "r²SCAN", "program": "dft", "energy_above_hull_meV_per_atom": 69, "magnetic_order": "antiferromagnetic"}, "notes_on_the_results": {"notes": ["By Löwdin's projections, Cr's d orbitals hold 4.91 electrons, and dxy + dx²−y² − (dxz + dyz)/2 − dz² is +0.16, with z along the axis of Vzz. These counts move charge from anions to cations, so they compare only between sites with like neighbours, and to about 0.03 electron. A positive imbalance makes Vzz more positive, but uneven p orbitals, which aren't counted, often outweigh it.", "At Rh and N, a coarser mesh of k-points may change the gradient by up to a quarter, or by 0.04 × 10²¹ V/m² where it is small.", "The remaining notes are on the crystal's structure and ground state.", "In its magnetic order, a distortion strains the crystal by up to 2.6%, which is averaged out in the structure that is given."]}, "run_times": {"this_property": ["r²SCAN single point with electric field gradients, 2 runs (10 atoms, spin-polarised): 25 s (12×12×12 k-mesh) and 40 s (15×15×15 k-mesh) on 16 vCPUs (AMD EPYC).", "r²SCAN single point (10 atoms, 9×9×9 k-mesh, spin-polarised): 18 s on 16 vCPUs (AMD EPYC).", "Together these used 22 vCPU-minutes."]}}